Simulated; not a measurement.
{"formula": "Ra3OsO6", "space_group": "I4/m", "property": "relaxed structure and formation energy", "method": {"name": "r²SCAN", "program": "dft", "known_error": "On oxides and halides in our tests, it missed measured formation enthalpies by 0.07 eV per atom and volumes by 1% on average."}, "notes": ["A learned potential took the relaxation's first steps, and DFT finished it. No distortion of lower symmetry was looked for, except any that an order of spins or orbitals brings, so the crystal may be unstable against one.", "The values with spin–orbit coupling rest on a further run, with no atom moved and the spins started along c. All the others leave it out.", "The hull is built from a list of measured and predicted phases of these elements, in the same method. Most of those were relaxed by a learned potential and then loosely by DFT, which in a few left the potential's cell as it was.", "In our tests the cohesive energies of 22 transition metals missed by 0.4 eV per atom on average, and a compound carries its elements' errors in proportion.", "A label such as Ra1 counts that element's sites, in the structure's order.", "The formation energy is relative to bcc Ra, hcp Os and O₂ molecules.", "Our list of phases has no other structure of this formula, so none was compared.", "Nearly all the compounds of Ra from which the hull is built are copies of like elements' compounds, so a missing competing phase is likelier than usual.", "Radium has no stable isotope, so this crystal is radioactive.", "Without a U, r²SCAN can turn an insulating oxide or halide with moments into a metal.", "The magnetic orders were compared without spin–orbit coupling, which is strong on Os, and can change which is lowest.", "r²SCAN can give a metal moments that are too large, or that the real one lacks, and can choose the wrong order."], "caution": "Some of these results are doubtful; see the notes after them.", "values": {"formation_energy_eV_per_atom": -2.244, "energy_above_hull_meV_per_atom": 19, "cohesive_energy_eV_per_atom": 5.2, "band_gap_eV": 0.0, "states_at_fermi_level_per_eV_per_atom": null, "unenhanced_sommerfeld_coefficient_mJ_per_K2_per_mol_of_atoms": null, "density_g_per_cm3": 8.99, "volume_Å3_per_atom": 17.81, "magnetic_order": "antiferromagnetic", "kind_of_order_is_decided_in_this_method": true, "net_moment_μB_per_formula_unit": 0.0, "formation_energy_with_spin_orbit_eV_per_atom": -2.247, "band_gap_with_spin_orbit_eV": 0.0, "states_at_fermi_level_with_spin_orbit_per_eV_per_atom": null, "dimensions_of_bonding": 3, "is_polar": false, "nearest_neighbours_Å": {"Os–O": 1.91, "Ra–O": 2.62}, "neighbours": {"Ra1": "6 O (2 at 2.62 and 4 at 2.65 Å) [RaO₆ octahedron]", "Ra2": "8 O (4 at 2.84 and 4 at 3.13 Å) [4 more O at 3.63 Å]", "Os": "6 O (4 at 1.91 and 2 at 1.98 Å) [OsO₆ octahedron]", "O1": "1 Os at 1.98 Å and 5 Ra (1 at 2.62 and 4 at 3.13 Å)", "O2": "1 Os at 1.91 Å and 3 Ra (1 at 2.65 and 2 at 2.84 Å)"}, "shortest_distances_of_other_pairs_Å": {"Ra–Ra": 3.87, "Ra–Os": 3.87}, "lowest_mixture_of_other_formulas": [{"formula": "Ra11Os4O24", "space_group": "I4_1/a", "share_of_atoms": 0.9, "formation_energy_eV_per_atom": -2.256, "structure_is_by_analogy": true}, {"formula": "RaO", "space_group": "Fm-3m", "share_of_atoms": 0.092, "formation_energy_eV_per_atom": -2.527, "structure_is_by_analogy": true}, {"formula": "Os", "share_of_atoms": 0.008}], "energy_above_that_mixture_meV_per_atom": 19}, "structure": {"cell": {"a": 6.221, "c": 9.203}, "sites": [["Ra", "2a", 0, 0, 0], ["Ra", "4d", 0, 0.5, 0.25], ["Os", "2b", 0, 0, 0.5], ["O", "4e", 0, 0, 0.2844], ["O", "8h", 0.2277, 0.3596, 0]], "relaxed_in": "r²SCAN", "before_relaxation": {"source": "a guess, made by putting other elements into another crystal's structure, with its cell estimated from like compounds, by learned potentials and a fit to DFT's volumes", "space_group": "I4/m", "cell": {"a": 6.189, "c": 9.093}, "sites": [["Ra", "2a", 0, 0, 0], ["Ra", "4d", 0, 0.5, 0.25], ["Os", "2b", 0, 0, 0.5], ["O", "4e", 0, 0, 0.2819], ["O", "8h", 0.2199, 0.3545, 0]]}}, "notes_on_the_results": {"notes": ["Through its 6 O, Ra1 shares edges with 8 Ra, and corners with 6 Os. Through its 8 O, Ra2 shares edges with 10 Ra and 4 Os, and corners with 4 Ra. Through its 6 O, Os shares edges with 8 Ra, and corners with 6 Ra.", "The relaxed crystal is itself among the listed phases, one built by analogy with a form of Ba₃OsO₆.", "The Os ions lie on a symmetry axis and, by a rough count from the net moment, may have their d level partly filled. Uniform strains that split it led to no clearly lower state, but no run started from a Jahn–Teller distortion that alternates from ion to ion. So r²SCAN could have missed a gap that needs such a distortion, or an order of the orbitals or charges.", "It has no gap, as the valence and conduction bands overlap, by at least 0.03 eV.", "With spin–orbit coupling any gap is at most 0.01 eV.", "No value is given for the states at the Fermi level or the Sommerfeld coefficient, since the states vary too steeply with energy there for an average to describe them."]}, "run_times": {"relaxation_and_ground_state": ["The learned potential PET-MAD, first guess at the structure, which DFT may not use (10 atoms): 12 s on 4 vCPUs (AMD EPYC).", "r²SCAN single point, 10 runs: from 12 s (10 atoms, 5×5×5 k-mesh, light settings) to 1.8 min (20 atoms, 36 k-points, spin-polarised, light settings) on 4 vCPUs (Intel Xeon), summing to 8.2 min.", "r²SCAN single point, 5 runs (spin-polarised): from 10 s (20 atoms, 64 k-points, light settings) to 69 s (20 atoms, 256 k-points) on 16 vCPUs, summing to 3.0 min.", "r²SCAN relaxation, 6 runs (spin-polarised): from 49 s (10 atoms, 6×6×6 k-mesh, 7 steps) to 3.4 min (20 atoms, 96 k-points, 10 steps) on 16 vCPUs (Intel Xeon), summing to 13 min.", "r²SCAN single point with band energies, 2 runs (20 atoms, 256 k-points, spin-polarised): 77 s (bands at 23 k-points) and 2.2 min (bands at 96 k-points) on 16 vCPUs (Intel Xeon).", "r²SCAN single point with density of states (20 atoms, 64 k-points, 512-point k-mesh for the density of states, spin-polarised): 58 s on 16 vCPUs (Intel Xeon).", "r²SCAN+SOC single point with density of states (20 atoms, 64 k-points, 512-point k-mesh for the density of states): 11 min on 16 vCPUs (Intel Xeon).", "r²SCAN+SOC single point with band energies (20 atoms, 64 k-points, bands at 13 k-points): 5.8 min on 16 vCPUs (Intel Xeon).", "Together these used 10 vCPU-hours."]}}